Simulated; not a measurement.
{"formula": "Ba2InTiSe5", "space_group": "Cmc2_1", "property": "a calculation that gave no result", "of": {"calculation": "magnetocrystalline anisotropy", "settings": {"functional": "r2SCAN", "self-consistent": false}}, "method": {"name": "magnetocrystalline anisotropy, for the crystal as relaxed in r²SCAN+rVV10", "program": "dft"}, "notes": ["The remaining notes are on the crystal's structure and ground state.", "Without a U, the gap in r²SCAN+rVV10 of a compound with moments on an open d shell can be several times too narrow.", "r²SCAN+rVV10 can choose the wrong magnetic order, or give one to a crystal that really has none."], "caution": "The crystal's structure or ground state is in some doubt; see the notes after the results.", "structure": {"cell": {"a": 4.195, "b": 18.437, "c": 13.104}, "sites": [["Ba", "4a", 0, 0.1204, 0], ["Ba", "4a", 0, 0.1379, 0.3834], ["In", "4a", 0, 0.4454, 0.2468], ["Ti", "4a", 0, 0.2149, 0.67], ["Se", "4a", 0, 0.0556, 0.6317], ["Se", "4a", 0, 0.2913, 0.0462], ["Se", "4a", 0, 0.3085, 0.3093], ["Se", "4a", 0, 0.3485, 0.6873], ["Se", "4a", 0, 0.4945, 0.9192]], "relaxed_in": "r²SCAN+rVV10", "starting_structure": "a calculated one from the Alexandria database"}, "ground_state": {"method": "r²SCAN+rVV10", "program": "dft", "energy_above_hull_meV_per_atom": 31, "magnetic_order": "antiferromagnetic", "kind_of_order_is_decided_in_this_method": false}, "notes_on_the_results": {"notes": ["The anisotropy is not settled, since the spins' response to spin–orbit coupling could not be solved in second variation. Self-consistent runs, which don't need that response, weren't made.", "The remaining notes are on the crystal's structure and ground state.", "The magnetic order is undecided, since the lowest states are too close to rank with confidence."]}, "run_times": {"this_calculation": ["r²SCAN single point with force-theorem magnetic anisotropy, stopped by an error (18 atoms, 40 k-points, spin-polarised): 2.6 min on 16 vCPUs (AMD EPYC).", "r²SCAN single point (18 atoms, 40 k-points, spin-polarised): 62 s on 16 vCPUs (AMD EPYC).", "pymatgen, Ewald sums of magnetic dipoles: 1 s on 4 vCPUs (Intel Xeon).", "Together these used 59 vCPU-minutes."]}}